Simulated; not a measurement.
{"material": "amorphous HfO₂", "defect": "interstitial C", "method": "These results are calculated by density functional theory, in the hybrid HSE06 unless a key names another functional. The film is modelled by 6 periodic cells, with no surface, which were chosen from 12 for a low energy and a wide gap. First the learned potential PET-MAD-S 1.6 quenched them from the melt at about 70 K/ps, with springs to keep hot anions from pairing. r²SCAN then aged each by keeping whichever of over 100 local disturbances lowered it, and r²SCAN+rVV10 relaxed it to zero stress. Plain r²SCAN then relaxed its atoms once more. Each site is a random hollow of a cell. The film only relaxes about the defect, and isn't melted or annealed with it, so an impurity that was there during growth may be bonded otherwise. The search can move the defect by a bond or more, and to another place at each charge. Our plane-wave PAW DFT code relaxed each charge at fixed volume and spin, first in r²SCAN (500 eV) from distorted starts and from the neighbouring charges' structures, and then in HSE06 (450 eV) from the best of those, at Γ. Spin–orbit coupling and zero-point motion are left out. Charged cells have Kumagai and Oba's correction, and vertical levels that of Gake et al., both in our own code, with the film's dielectric constants from perturbation theory in r²SCAN, at Γ in one to three of its cells.", "known_error": "In our tests, mostly on vacancies, H and main-group guests in oxides and nitrides, a site's thermodynamic level in HSE06 moved by 0.05 eV in VASP at the same structures (root mean square), by 0.2 in a cell four times as large, and by 0.2 with 60% more starts, which moved a mean of six sites by 0.1. Most hardly moved, and a few by 1 eV or more. Those starts moved HSE06's vertical levels by 0.4 eV, and formation energies in both HSE06 and r²SCAN by 0.2, apart from two sites in Si₃N₄. Where we compared them, HSE06's gaps of such cells lay from about 1.5 eV under measured ones (SiO₂ and AlN) to about 1 over (Nb₂O₅), so whether a level near an edge is in a real film's gap isn't settled.", "check_against_measurements": "In HSE06, eleven vertical levels in amorphous oxides were 0.9 eV from measured absorption, photoemission and detrapping energies (root mean square), which misses our bar of 0.6, though an absorption also has the attraction that these leave out. The error in a change was 1.2 eV, against 2.1 for predicting none. HSE06's thermodynamic levels in two silicate glasses failed against redox potentials in melts: under 80% of pairs were in order, and changes were worse than predicting none. A melt compensates each charge and these cells don't, and the errors follow the defect's charge, by about 1 eV for each unit.", "definitions": "A level is the Fermi level at which two relaxed charges are equal in energy, whatever barrier lies between them. A vertical level keeps the atoms of its first charge, and has no attraction between electron and hole. Each method's edges are its own highest filled and lowest empty levels of the same cell with nothing added. They can be tail states, and they and the film's own traps can lie on the miscoordinated atoms that a fast quench leaves. U is the level at which a charge gains an electron less that at which it loses one. It is given only at sites where every carrier is on or beside the defect, and the spin on the C changes in both steps with no bond between anions made or broken, so its mean needn't be the difference of the mean levels. A carrier counts as spread if under about half of it lies in a sphere of 15 atoms' volume. So small a cell can't hold a shallow, hydrogen-like state. A state with no unpaired electron is spin-restricted. Each method has its own state of each charge, which is the lowest that it found, except that one with a spread carrier has to be 0.7 eV lower to count, and one with a carrier trapped elsewhere 0.5 eV. Charges that weren't tried can be lower, as the film itself can trap further carriers. A bond is any contact within 0.45 Å of the covalent radii's sum that no third atom bridges at over 80°. Formation energies have the Fermi level at the method's own valence edge, and exchange atoms with graphite. They leave out what the glass itself gained, where undoing the defect shows a gain. If the C held all the change, its formal valence would be the charge. An atom's spin or share is that in its Voronoi cell.", "charges_tried": ["+4", "+3", "+2", "+1", "0", "−1", "−2", "−3", "−4"], "site": "2 of 6", "place_angstrom": [3.51, 4.63, 6.43], "the_host_cells_atoms_by_number_of_bonds_in_r2scan": {"Hf": {"6": 9, "7": 20, "8": 6, "9": 1}, "O": {"2": 1, "3": 37, "4": 32, "5": 2}}, "structure_before_relaxing_made_from_the_r2scan_host": {"lattice_angstrom": [[10.716, 0.198, -0.135], [0.195, 10.856, 0.181], [-0.131, 0.181, 10.721]], "positions_angstrom": {"Hf1": [1.67, 3.96, 5.41], "Hf2": [6.84, 9.04, 3.73], "Hf3": [1.4, 0.49, 5.13], "Hf4": [10.37, 1.7, 2.47], "Hf5": [6.75, 5.89, 2.44], "Hf6": [5.94, 1.47, 8.75], "Hf7": [9.3, 11.17, 10.78], "Hf8": [10.06, 5.91, 7.61], "Hf9": [9.34, 3.9, 4.69], "Hf10": [2.89, 4.46, 9.14], "Hf11": [5.9, 4.32, 7.35], "Hf12": [5.94, 4.17, 10.67], "Hf13": [2.96, 1.64, 7.52], "Hf14": [10.06, 9.2, 4.92], "Hf15": [5.26, 6.97, 9.06], "Hf16": [3.14, 9.58, 9.57], "Hf17": [7.66, 6.71, 5.67], "Hf18": [6.6, 9.41, 0.5], "Hf19": [2.44, 4.19, 1.81], "Hf20": [4.82, 9.37, 6.46], "Hf21": [9.97, 4.2, 0.06], "Hf22": [1.61, 8.99, 2.24], "Hf23": [10.19, 6.52, 2.88], "Hf24": [7.77, 9.19, 8.01], "Hf25": [6.88, 1.93, 2.2], "Hf26": [0.23, 10.12, 8.13], "Hf27": [4.4, 6.13, 4.87], "Hf28": [4.11, 7.13, 1.28], "Hf29": [2.0, 7.46, 6.84], "Hf30": [1.72, 1.21, 0.14], "Hf31": [8.98, 7.84, 10.76], "Hf32": [9.47, 2.66, 7.6], "Hf33": [4.57, 2.64, 4.63], "Hf34": [1.31, 6.86, 10.36], "Hf35": [4.22, 10.75, 2.73], "Hf36": [7.54, 0.67, 5.51], "O37": [5.91, 6.32, 6.53], "O38": [1.08, 9.46, 6.24], "O39": [8.3, 10.36, 4.19], "O40": [10.89, 7.74, 1.1], "O41": [1.42, 5.94, 8.25], "O42": [3.9, 3.96, 0.49], "O43": [8.36, 4.91, 6.44], "O44": [4.77, 8.72, 10.52], "O45": [1.63, 2.27, 1.87], "O46": [2.92, 12.92, 5.52], "O47": [9.86, 4.17, 8.78], "O48": [5.77, 6.01, 0.48], "O49": [3.08, 4.05, 3.8], "O50": [10.38, 2.18, 0.23], "O51": [2.34, 2.45, 9.4], "O52": [8.77, 2.79, 3.06], "O53": [10.02, 6.48, 9.68], "O54": [5.26, 10.09, 4.49], "O55": [4.22, 5.5, 7.98], "O56": [8.57, 6.46, 1.55], "O57": [6.48, 1.84, 4.32], "O58": [3.57, 8.38, 7.98], "O59": [6.67, 10.97, 7.29], "O60": [7.33, 10.84, 9.79], "O61": [0.13, 5.08, 4.43], "O62": [7.0, 8.8, 5.87], "O63": [0.42, 2.4, 4.34], "O64": [8.83, 2.14, 5.75], "O65": [1.35, 4.74, 10.56], "O66": [10.68, 10.97, 4.02], "O67": [6.36, 8.0, 1.96], "O68": [7.37, 2.75, 7.96], "O69": [8.59, 9.35, 1.06], "O70": [3.64, 8.67, 2.54], "O71": [2.53, 3.62, 7.25], "O72": [4.54, 1.8, 2.78], "O73": [8.55, 0.98, 1.52], "O74": [10.65, 4.05, 6.44], "O75": [2.51, 5.83, 5.66], "O76": [3.22, 0.0, 0.67], "O77": [6.55, 5.36, 8.98], "O78": [4.63, 5.95, 2.85], "O79": [8.79, 7.82, 4.11], "O80": [1.26, 8.44, 8.75], "O81": [4.18, 0.38, 8.78], "O82": [0.54, 10.55, 1.32], "O83": [3.32, 10.74, 6.54], "O84": [2.19, -0.24, 3.37], "O85": [8.21, 5.38, 3.88], "O86": [5.37, 4.34, 5.25], "O87": [2.31, 6.24, 1.68], "O88": [6.34, 3.89, 2.11], "O89": [6.27, 7.04, 4.18], "O90": [4.9, 2.24, 6.76], "O91": [5.87, 8.63, 8.04], "O92": [10.81, 4.87, 1.8], "O93": [6.27, 1.91, 0.17], "O94": [0.72, 1.14, 7.0], "O95": [8.09, 4.01, 0.23], "O96": [6.27, 10.57, 2.16], "O97": [10.72, 7.36, 6.23], "O98": [2.37, 8.43, 0.4], "O99": [3.75, 7.97, 5.53], "O100": [9.25, 10.14, 6.7], "O101": [8.51, 7.34, 7.49], "O102": [0.61, 8.02, 3.7], "O103": [9.55, 9.42, 9.36], "O104": [4.92, 3.32, 8.99], "O105": [7.22, 8.08, 9.89], "O106": [3.35, 6.57, 10.04], "O107": [1.63, 10.9, 9.43], "O108": [9.58, 1.03, 8.72], "C109": [3.51, 4.63, 6.43]}}, "gap_in_hse06_ev": 5.43, "gap_in_r2scan_ev": 4.33, "levels": [{"charges": "+4/+3", "above_valence_edge_in_hse06_ev": 3.43, "below_conduction_edge_in_hse06_ev": 2.0, "above_valence_edge_in_r2scan_ev": 2.5}, {"charges": "+3/+2", "above_valence_edge_in_hse06_ev": 1.98, "below_conduction_edge_in_hse06_ev": 3.45, "above_valence_edge_in_r2scan_ev": 1.26}, {"charges": "+2/+1", "above_valence_edge_in_hse06_ev": 3.24, "below_conduction_edge_in_hse06_ev": 2.19, "above_valence_edge_in_r2scan_ev": 2.22}, {"charges": "+1/0", "above_valence_edge_in_hse06_ev": 3.43, "below_conduction_edge_in_hse06_ev": 2.01, "above_valence_edge_in_r2scan_ev": 2.62}, {"charges": "0/−1", "above_valence_edge_in_hse06_ev": 4.15, "below_conduction_edge_in_hse06_ev": 1.28, "above_valence_edge_in_r2scan_ev": 3.33}, {"charges": "−1/−2", "above_valence_edge_in_hse06_ev": 3.04, "below_conduction_edge_in_hse06_ev": 2.39, "above_valence_edge_in_r2scan_ev": 2.35}, {"charges": "−2/−3", "above_valence_edge_in_hse06_ev": 4.99, "below_conduction_edge_in_hse06_ev": 0.44, "above_valence_edge_in_r2scan_ev": 4.01}, {"charges": "−3/−4", "above_valence_edge_in_hse06_ev": 4.27, "below_conduction_edge_in_hse06_ev": 1.16, "above_valence_edge_in_r2scan_ev": 3.59}, {"charges": "+4/+2", "above_valence_edge_in_hse06_ev": 2.71, "below_conduction_edge_in_hse06_ev": 2.73, "above_valence_edge_in_r2scan_ev": 1.88}, {"charges": "0/−2", "above_valence_edge_in_hse06_ev": 3.6, "below_conduction_edge_in_hse06_ev": 1.83, "above_valence_edge_in_r2scan_ev": 2.84}, {"charges": "−2/−4", "above_valence_edge_in_hse06_ev": 4.63, "below_conduction_edge_in_hse06_ev": 0.8, "above_valence_edge_in_r2scan_ev": 3.8}], "vertical_levels": [{"from_charge": "+3", "to_charge": "+4", "above_valence_edge_in_hse06_ev": 0.62, "below_conduction_edge_in_hse06_ev": 4.81}, {"from_charge": "+3", "to_charge": "+2", "above_valence_edge_in_hse06_ev": 4.09, "below_conduction_edge_in_hse06_ev": 1.34}, {"from_charge": "+2", "to_charge": "+3", "above_valence_edge_in_hse06_ev": 0.21, "below_conduction_edge_in_hse06_ev": 5.22}, {"from_charge": "+1", "to_charge": "+2", "above_valence_edge_in_hse06_ev": 1.48, "below_conduction_edge_in_hse06_ev": 3.95}, {"from_charge": "+1", "to_charge": "0", "above_valence_edge_in_hse06_ev": 4.44, "below_conduction_edge_in_hse06_ev": 0.99}, {"from_charge": "0", "to_charge": "+1", "above_valence_edge_in_hse06_ev": 2.14, "below_conduction_edge_in_hse06_ev": 3.29}, {"from_charge": "−1", "to_charge": "0", "above_valence_edge_in_hse06_ev": 1.97, "below_conduction_edge_in_hse06_ev": 3.46}, {"from_charge": "−1", "to_charge": "−2", "above_valence_edge_in_hse06_ev": 4.99, "below_conduction_edge_in_hse06_ev": 0.45}, {"from_charge": "−2", "to_charge": "−1", "above_valence_edge_in_hse06_ev": 1.89, "below_conduction_edge_in_hse06_ev": 3.54}, {"from_charge": "−3", "to_charge": "−2", "above_valence_edge_in_hse06_ev": 2.43, "below_conduction_edge_in_hse06_ev": 3.0}, {"from_charge": "−3", "to_charge": "−4", "above_valence_edge_in_hse06_ev": 5.34, "below_conduction_edge_in_hse06_ev": 0.09}, {"from_charge": "−4", "to_charge": "−3", "above_valence_edge_in_hse06_ev": 3.22, "below_conduction_edge_in_hse06_ev": 2.21}], "u_by_charge_in_hse06_ev": {"+3": -1.45, "+2": 1.26, "+1": 0.18, "0": 0.73, "−1": -1.11, "−2": 1.95, "−3": -0.72}, "states_in_hse06": [{"charge": "+4", "unpaired_electrons": 0, "lowest_of_the_charges_tried_at_fermi_levels": "below 2.71 eV", "formation_energy_in_r2scan_ev": -4.09, "correction_included_in_hse06_ev": 1.76, "bonds_of_the_added_C": "O at 1.35, O at 1.37, O at 1.39, O at 1.41 Å", "other_minima": [{"uncorrected_energy_over_this_in_hse06_ev": 0.23, "unpaired_electrons": 0}], "unpaired_electrons_tried_in_either_method": [0], "starts": {"HSE06": 2, "r²SCAN": 8}, "largest_force_ev_per_angstrom": 0.023, "relaxed_positions_of_atoms_that_moved_over_0.15_angstrom": {"Hf1": [1.46, 3.76, 5.24], "Hf9": [9.18, 3.9, 4.68], "Hf10": [3.14, 4.29, 9.61], "Hf12": [6.17, 4.22, 10.69], "Hf15": [5.31, 7.13, 9.06], "Hf21": [10.14, 4.13, 0.02], "Hf29": [1.92, 7.66, 6.81], "O37": [5.74, 6.4, 6.63], "O41": [1.69, 5.77, 8.04], "O42": [3.94, 3.89, 0.71], "O43": [8.2, 4.94, 6.52], "O47": [10.01, 4.16, 8.73], "O53": [10.18, 6.52, 9.56], "O55": [3.88, 5.24, 7.8], "O58": [3.63, 8.21, 8.0], "O59": [6.76, 11.09, 7.35], "O71": [2.36, 3.77, 7.17], "O74": [10.51, 4.08, 6.36], "O75": [2.55, 5.66, 5.99], "O77": [6.33, 5.41, 8.91], "O83": [3.3, 10.66, 6.67], "O85": [8.08, 5.4, 3.98], "O88": [6.49, 3.9, 2.06], "O91": [5.83, 8.86, 8.1], "O93": [6.43, 1.96, 0.18], "O95": [8.25, 4.28, 0.04], "O99": [3.56, 7.92, 5.47], "C109": [2.65, 5.1, 7.25]}}, {"charge": "+3", "unpaired_electrons": 1, "carriers": "on or beside the defect", "formation_energy_in_r2scan_ev": -1.59, "correction_included_in_hse06_ev": 1.1, "bonds_of_the_added_C": "O at 1.31, O at 1.35, O at 1.36 Å", "atoms_with_most_spin": [{"atom": "C109", "spin": 0.52}, {"atom": "O55", "spin": 0.12, "from_the_added_atom_angstrom": 1.3, "bonds": "C at 1.31, Hf at 2.17, Hf at 2.34, Hf at 2.66 Å"}, {"atom": "O75", "spin": 0.11, "from_the_added_atom_angstrom": 1.4, "bonds": "C at 1.36, Hf at 2.25, Hf at 2.29, Hf at 2.29 Å"}], "unpaired_electrons_tried_in_either_method": [1], "starts": {"HSE06": 1, "r²SCAN": 16}, "largest_force_ev_per_angstrom": 0.013, "relaxed_positions_of_atoms_that_moved_over_0.15_angstrom": {"Hf1": [1.46, 3.74, 5.25], "Hf10": [2.99, 4.35, 9.44], "Hf15": [5.34, 7.14, 9.11], "Hf20": [4.79, 9.22, 6.39], "Hf29": [1.93, 7.57, 6.93], "O43": [8.16, 4.84, 6.46], "O55": [3.97, 5.31, 7.76], "O58": [3.64, 8.24, 8.04], "O59": [6.79, 11.08, 7.35], "O75": [2.54, 5.62, 5.98], "O77": [6.34, 5.4, 8.93], "O86": [5.54, 4.37, 5.13], "O91": [5.87, 8.81, 8.07], "O99": [3.59, 7.84, 5.52], "C109": [3.24, 4.78, 6.79]}}, {"charge": "+2", "unpaired_electrons": 0, "carriers": "on or beside the defect", "lowest_of_the_charges_tried_at_fermi_levels": "above 2.71 eV and below 3.24 eV", "formation_energy_in_r2scan_ev": -0.33, "correction_included_in_hse06_ev": 0.56, "bonds_of_the_added_C": "O at 1.37, O at 1.42, O at 1.42, Hf at 2.42, Hf at 2.43 Å", "other_minima": [{"uncorrected_energy_over_this_in_hse06_ev": 0.34, "unpaired_electrons": 0}], "unpaired_electrons_tried_in_either_method": [0, 2], "starts": {"HSE06": 2, "r²SCAN": 20}, "largest_force_ev_per_angstrom": 0.026, "relaxed_positions_of_atoms_that_moved_over_0.15_angstrom": {"Hf1": [1.53, 3.8, 5.32], "Hf10": [2.88, 4.39, 9.38], "Hf15": [5.29, 7.11, 9.13], "Hf20": [4.81, 9.23, 6.38], "Hf27": [4.46, 5.97, 4.84], "Hf32": [9.26, 2.8, 7.65], "O49": [3.11, 4.17, 3.91], "O51": [2.22, 2.46, 9.29], "O55": [3.9, 5.51, 7.88], "O68": [7.25, 2.88, 7.99], "O71": [2.66, 3.78, 7.21], "O75": [2.58, 5.64, 5.99], "O77": [6.32, 5.38, 8.93], "O86": [5.76, 4.3, 4.99], "O94": [0.95, 1.08, 7.01], "O99": [3.66, 7.81, 5.56], "O107": [1.53, 10.89, 9.55], "C109": [3.48, 4.85, 6.75]}}, {"charge": "+1", "unpaired_electrons": 1, "carriers": "on or beside the defect", "lowest_of_the_charges_tried_at_fermi_levels": "above 3.24 eV and below 3.43 eV", "formation_energy_in_r2scan_ev": 1.89, "correction_included_in_hse06_ev": 0.19, "bonds_of_the_added_C": "O at 1.35, O at 1.40, Hf at 2.28, Hf at 2.42 Å", "atoms_with_most_spin": [{"atom": "C109", "spin": 0.55}, {"atom": "O55", "spin": 0.1, "from_the_added_atom_angstrom": 1.4, "bonds": "C at 1.35, Hf at 2.24, Hf at 2.29, Hf at 2.52 Å"}], "unpaired_electrons_tried_in_either_method": [1], "starts": {"HSE06": 1, "r²SCAN": 19}, "largest_force_ev_per_angstrom": 0.016, "relaxed_positions_of_atoms_that_moved_over_0.15_angstrom": {"Hf1": [1.65, 4.08, 5.3], "Hf10": [2.85, 4.51, 9.3], "Hf11": [6.17, 4.19, 7.11], "Hf13": [3.31, 1.8, 7.49], "Hf32": [9.62, 2.58, 7.57], "O46": [2.93, 13.07, 5.63], "O51": [2.21, 2.53, 9.18], "O55": [3.79, 5.89, 7.81], "O58": [3.53, 8.58, 8.01], "O71": [2.9, 3.97, 7.18], "O75": [2.39, 5.96, 5.49], "O77": [6.21, 5.29, 8.88], "O83": [3.38, 10.9, 6.56], "O86": [5.73, 4.31, 4.9], "O90": [5.09, 2.29, 6.58], "O94": [0.53, 1.11, 6.98], "O95": [8.04, 4.11, 0.08], "O104": [4.84, 3.21, 8.87], "C109": [3.99, 4.84, 6.98]}}, {"charge": "0", "unpaired_electrons": 0, "carriers": "on or beside the defect", "lowest_of_the_charges_tried_at_fermi_levels": "above 3.43 eV and below 3.60 eV", "formation_energy_in_r2scan_ev": 4.5, "bonds_of_the_added_C": "O at 1.38, O at 1.50, Hf at 2.13, Hf at 2.17 Å", "unpaired_electrons_tried_in_either_method": [0, 2], "starts": {"HSE06": 2, "r²SCAN": 29}, "largest_force_ev_per_angstrom": 0.014, "relaxed_positions_of_atoms_that_moved_over_0.15_angstrom": {"Hf11": [6.28, 4.13, 7.11], "Hf13": [3.32, 1.88, 7.44], "Hf15": [5.32, 7.0, 9.2], "Hf16": [3.14, 9.72, 9.65], "Hf32": [9.63, 2.56, 7.58], "Hf33": [4.67, 2.8, 4.5], "O37": [5.82, 6.21, 6.59], "O46": [2.98, 13.08, 5.52], "O49": [3.14, 4.2, 3.83], "O55": [3.92, 6.0, 7.86], "O58": [3.43, 8.76, 7.94], "O68": [7.5, 2.6, 8.04], "O75": [2.3, 5.98, 5.52], "O77": [6.33, 5.27, 8.88], "O78": [4.64, 5.87, 2.72], "O83": [3.39, 10.96, 6.51], "O86": [5.78, 4.4, 4.85], "O90": [5.14, 2.32, 6.51], "O94": [0.55, 1.13, 7.0], "O104": [4.88, 3.23, 8.8], "O107": [1.52, 10.9, 9.54], "C109": [4.59, 5.39, 6.83]}}, {"charge": "−1", "unpaired_electrons": 1, "carriers": "on or beside the defect", "formation_energy_in_r2scan_ev": 7.84, "correction_included_in_hse06_ev": 0.01, "bonds_of_the_added_C": "O at 1.39, Hf at 2.25, Hf at 2.31, Hf at 2.33, Hf at 2.33 Å", "atoms_with_most_spin": [{"atom": "C109", "spin": 0.62}], "other_minima": [{"uncorrected_energy_over_this_in_hse06_ev": 0.06, "unpaired_electrons": 1}], "unpaired_electrons_tried_in_either_method": [1, 3], "starts": {"HSE06": 2, "r²SCAN": 41}, "largest_force_ev_per_angstrom": 0.024, "relaxed_positions_of_atoms_that_moved_over_0.15_angstrom": {"Hf1": [1.79, 4.03, 5.28], "Hf15": [5.33, 6.97, 9.24], "Hf27": [4.45, 6.0, 5.0], "Hf32": [9.62, 2.62, 7.54], "O43": [8.56, 4.94, 6.38], "O49": [3.05, 3.98, 3.63], "O51": [2.24, 2.52, 9.23], "O55": [4.27, 5.64, 8.2], "O58": [3.5, 8.55, 7.99], "O71": [2.86, 3.8, 7.17], "O74": [10.82, 4.02, 6.42], "O75": [2.39, 5.99, 5.54], "O85": [8.35, 5.42, 3.83], "O86": [5.83, 4.34, 4.87], "O90": [4.99, 2.07, 6.73], "O99": [3.85, 7.9, 5.63], "C109": [3.88, 4.19, 6.31]}}, {"charge": "−2", "unpaired_electrons": 0, "carriers": "on or beside the defect", "lowest_of_the_charges_tried_at_fermi_levels": "above 3.60 eV and below 4.63 eV", "formation_energy_in_r2scan_ev": 10.19, "correction_included_in_hse06_ev": 0.09, "bonds_of_the_added_C": "O at 1.46, Hf at 2.23, Hf at 2.29, Hf at 2.32 Å", "unpaired_electrons_tried_in_either_method": [0, 2], "starts": {"HSE06": 1, "r²SCAN": 31}, "largest_force_ev_per_angstrom": 0.014, "relaxed_positions_of_atoms_that_moved_over_0.15_angstrom": {"Hf1": [1.82, 4.03, 5.26], "Hf2": [6.79, 9.05, 3.87], "Hf4": [10.54, 1.63, 2.45], "Hf5": [6.69, 5.88, 2.6], "Hf6": [6.22, 1.41, 8.88], "Hf7": [9.4, 11.05, 10.81], "Hf13": [3.61, 1.92, 7.26], "Hf15": [5.34, 6.97, 9.26], "Hf16": [3.32, 9.81, 9.69], "Hf18": [6.68, 9.35, 0.67], "Hf25": [7.23, 2.16, 2.01], "Hf27": [4.44, 6.0, 5.08], "Hf30": [1.74, 1.3, -0.04], "Hf32": [9.56, 2.54, 7.5], "Hf33": [4.7, 2.85, 4.46], "Hf36": [7.22, 0.9, 5.5], "O39": [8.19, 10.4, 4.4], "O49": [3.01, 4.08, 3.59], "O51": [2.33, 2.45, 9.11], "O52": [9.0, 2.91, 2.91], "O55": [4.36, 5.52, 8.29], "O57": [6.58, 1.93, 3.9], "O58": [3.35, 8.64, 8.07], "O59": [7.01, 10.94, 7.52], "O60": [7.4, 10.86, 10.1], "O62": [6.92, 8.74, 5.99], "O67": [6.43, 7.94, 2.1], "O69": [8.67, 9.23, 1.15], "O71": [2.82, 3.87, 7.11], "O72": [4.26, 1.83, 2.79], "O73": [8.71, 0.89, 1.57], "O74": [10.78, 3.99, 6.41], "O75": [2.4, 5.98, 5.56], "O76": [3.27, 0.12, 0.6], "O77": [6.61, 5.27, 9.12], "O80": [0.97, 8.24, 8.7], "O81": [4.4, 0.42, 8.69], "O83": [3.3, 10.88, 6.64], "O85": [8.38, 5.46, 3.85], "O86": [5.92, 4.44, 4.85], "O90": [5.35, 1.66, 6.1], "O94": [0.37, 1.01, 6.9], "O95": [8.06, 3.66, 0.4], "O99": [3.81, 7.93, 5.72], "O100": [9.31, 9.86, 6.77], "O104": [4.93, 3.08, 8.69], "C109": [4.02, 4.07, 6.28]}}, {"charge": "−3", "unpaired_electrons": 1, "carriers": "on or beside the defect", "formation_energy_in_r2scan_ev": 14.2, "correction_included_in_hse06_ev": 0.32, "bonds_of_the_added_C": "Hf at 2.18, Hf at 2.21, Hf at 2.23, Hf at 2.38, Hf at 2.56 Å", "atoms_with_most_spin": [{"atom": "C109", "spin": 0.67}], "unpaired_electrons_tried_in_either_method": [1], "starts": {"HSE06": 1, "r²SCAN": 29}, "largest_force_ev_per_angstrom": 0.034, "relaxed_positions_of_atoms_that_moved_over_0.15_angstrom": {"Hf1": [1.86, 4.01, 5.35], "Hf4": [10.55, 1.64, 2.47], "Hf5": [6.63, 5.83, 2.63], "Hf6": [6.22, 1.4, 8.87], "Hf7": [9.42, 11.03, 10.8], "Hf11": [6.08, 4.39, 7.35], "Hf12": [5.78, 4.17, 10.64], "Hf13": [3.65, 2.04, 7.18], "Hf15": [5.3, 6.97, 9.25], "Hf16": [3.32, 9.86, 9.66], "Hf18": [6.67, 9.35, 0.65], "Hf25": [7.28, 2.2, 1.93], "Hf27": [4.48, 6.02, 5.05], "Hf32": [9.55, 2.54, 7.49], "Hf33": [4.78, 2.94, 4.31], "Hf36": [7.2, 0.91, 5.44], "O39": [8.22, 10.42, 4.38], "O46": [3.01, 12.96, 5.41], "O49": [3.02, 4.14, 3.61], "O51": [2.53, 2.39, 9.37], "O52": [9.03, 2.95, 2.87], "O55": [4.34, 5.49, 8.28], "O56": [8.54, 6.29, 1.49], "O57": [6.63, 1.95, 3.82], "O58": [3.35, 8.67, 8.06], "O59": [6.99, 10.94, 7.48], "O60": [7.41, 10.84, 10.08], "O61": [0.24, 5.03, 4.31], "O64": [8.7, 2.2, 5.65], "O69": [8.66, 9.23, 1.14], "O71": [2.29, 3.55, 7.32], "O72": [4.23, 1.84, 2.73], "O73": [8.73, 0.88, 1.56], "O77": [6.61, 5.31, 9.13], "O78": [4.57, 6.1, 2.91], "O80": [0.97, 8.26, 8.69], "O81": [4.43, 0.42, 8.66], "O83": [3.32, 10.93, 6.63], "O85": [8.42, 5.51, 3.85], "O86": [5.98, 4.6, 4.38], "O88": [6.19, 3.93, 1.97], "O90": [5.4, 1.75, 6.02], "O94": [0.36, 1.02, 6.9], "O95": [8.06, 3.65, 0.37], "O99": [3.8, 7.96, 5.7], "O100": [9.32, 9.86, 6.77], "O104": [4.99, 3.09, 8.69], "O107": [1.54, 10.82, 9.52], "C109": [4.29, 4.08, 6.14]}}, {"charge": "−4", "unpaired_electrons": 0, "carriers": "on or beside the defect", "lowest_of_the_charges_tried_at_fermi_levels": "above 4.63 eV", "formation_energy_in_r2scan_ev": 17.79, "correction_included_in_hse06_ev": 0.77, "bonds_of_the_added_C": "Hf at 2.11, Hf at 2.14, Hf at 2.20, Hf at 2.35, Hf at 2.43 Å", "unpaired_electrons_tried_in_either_method": [0], "starts": {"HSE06": 1, "r²SCAN": 27}, "largest_force_ev_per_angstrom": 0.027, "relaxed_positions_of_atoms_that_moved_over_0.15_angstrom": {"Hf1": [1.93, 4.02, 5.41], "Hf4": [10.54, 1.65, 2.48], "Hf5": [6.64, 5.84, 2.61], "Hf6": [6.22, 1.4, 8.86], "Hf7": [9.42, 11.04, 10.8], "Hf9": [9.48, 3.93, 4.65], "Hf12": [5.77, 4.18, 10.62], "Hf13": [3.65, 2.05, 7.13], "Hf15": [5.31, 6.96, 9.25], "Hf16": [3.33, 9.87, 9.67], "Hf18": [6.68, 9.36, 0.65], "Hf25": [7.29, 2.22, 1.91], "Hf27": [4.47, 5.99, 5.04], "Hf32": [9.55, 2.55, 7.49], "Hf33": [4.88, 3.0, 4.3], "Hf36": [7.23, 0.92, 5.46], "O39": [8.22, 10.42, 4.4], "O49": [3.05, 4.16, 3.61], "O51": [2.55, 2.4, 9.5], "O52": [9.04, 2.97, 2.86], "O55": [4.33, 5.48, 8.31], "O56": [8.56, 6.28, 1.47], "O57": [6.68, 1.95, 3.81], "O58": [3.34, 8.69, 8.06], "O59": [7.0, 10.93, 7.49], "O60": [7.41, 10.87, 10.09], "O61": [0.28, 5.04, 4.3], "O64": [8.72, 2.22, 5.65], "O67": [6.48, 7.95, 2.06], "O69": [8.67, 9.24, 1.13], "O71": [2.2, 3.44, 7.4], "O72": [4.24, 1.84, 2.76], "O73": [8.72, 0.88, 1.57], "O75": [2.42, 6.0, 5.61], "O77": [6.61, 5.32, 9.13], "O78": [4.58, 6.1, 2.89], "O80": [0.97, 8.26, 8.69], "O81": [4.43, 0.42, 8.64], "O83": [3.32, 10.92, 6.61], "O85": [8.46, 5.53, 3.83], "O86": [6.09, 4.67, 4.31], "O88": [6.18, 3.94, 1.95], "O90": [5.42, 1.72, 6.0], "O94": [0.34, 1.02, 6.89], "O95": [8.06, 3.65, 0.36], "O99": [3.82, 7.95, 5.72], "O100": [9.32, 9.86, 6.77], "O104": [4.95, 3.07, 8.69], "C109": [4.27, 4.05, 6.07]}}]}